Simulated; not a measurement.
{"formula": "CaPd4Sn6", "space_group": "I-42m", "property": "relaxed structure and formation energy", "method": {"name": "r²SCAN", "program": "dft", "known_error": "On alloys and other crystals with few anions or none in our tests, it missed measured formation enthalpies by 0.05 eV per atom and volumes by 1.5% on average. Its competing phases and elements may have used any of our builds. Put on one zero, their energies agreed within 0.13 meV per atom in nine of ten, but about one magnetic run in fifty ended in another state."}, "notes": ["The values with spin–orbit coupling rest on a further run, with no atom moved. All the others leave it out.", "The hull is built from a list of measured and predicted phases of these elements, in the same method. Most of those were relaxed by a learned potential and then loosely by DFT, which in a few left the potential's cell as it was.", "In our tests the cohesive energies of 22 transition metals missed by 0.4 eV per atom on average, and a compound carries its elements' errors in proportion.", "The states at the Fermi level are averaged over about 0.1 eV.", "A label such as Sn1 counts that element's sites, in the structure's order.", "The formation energy is relative to fcc Ca, fcc Pd (ferromagnetic in r²SCAN, unlike the real metal; the moments lower that metal by about 10 meV per Pd atom) and grey Sn.", "Our list of phases has no other structure of this formula, so none was compared.", "r²SCAN puts grey tin, the reference for Sn, about 0.1 eV per atom too far below white tin, the metal (against the real difference in Mehl et al., arXiv:2010.07168). So a metal's formation energy can be about 0.1 eV too high for each Sn atom, as our fit to measured intermetallics also finds, with a wide scatter. That changes its energy above the hull only where elemental Sn is a competing phase."], "caution": "Some of these results are doubtful; see the notes after them.", "structure": {"cell": {"a": 7.104, "c": 9.857}, "sites": [["Ca", "2a", 0, 0, 0], ["Pd", "8i", 0.1916, 0.1916, 0.4258], ["Sn", "4c", 0, 0.5, 0], ["Sn", "8i", 0.1605, 0.1605, 0.7041]], "relaxed_in": "r²SCAN", "before_relaxation": {"source": "a calculated one from the Alexandria database", "space_group": "I-42m", "cell": {"a": 7.062, "c": 10.185}, "sites": [["Ca", "2a", 0, 0, 0], ["Pd", "8i", 0.1781, 0.1781, 0.4154], ["Sn", "4c", 0, 0.5, 0], ["Sn", "8i", 0.1825, 0.1825, 0.6966]]}}, "values": {"formation_energy_eV_per_atom": -0.444, "energy_above_hull_meV_per_atom": 85, "cohesive_energy_eV_per_atom": 3.9, "band_gap_eV": 0.0, "states_at_fermi_level_per_eV_per_atom": 0.53, "unenhanced_sommerfeld_coefficient_mJ_per_K2_per_mol_of_atoms": 1.26, "density_g_per_cm3": 7.86, "volume_Å3_per_atom": 22.61, "magnetic_order": "none", "formation_energy_with_spin_orbit_eV_per_atom": -0.439, "band_gap_with_spin_orbit_eV": 0.0, "states_at_fermi_level_with_spin_orbit_per_eV_per_atom": 0.53, "dimensions_of_bonding": 3, "is_polar": false, "nearest_neighbours_Å": {"Pd–Sn": 2.64, "Ca–Pd": 3.18}, "neighbours": {"Ca": "4 Pd at 3.18 Å and 12 Sn (4 at 3.33, 4 at 3.55 and 4 at 3.96 Å)", "Pd": "6 Sn at 2.64 to 2.82 Å, 2 Pd at 3.09 Å and 1 Ca at 3.18 Å", "Sn1": "4 Pd at 2.68 Å, 4 Sn at 3.34 Å and 2 Ca at 3.55 Å", "Sn2": "4 Pd (1 at 2.64, 1 at 2.76 and 2 at 2.82 Å), 3 Sn (1 at 3.22 and 2 at 3.34 Å) and 2 Ca at 3.33 and 3.96 Å [6 more Sn at 3.88 to 3.95 Å]"}, "lowest_mixture_of_other_formulas": [{"formula": "Ca2Pd3Sn5", "space_group": "Cmc2_1", "share_of_atoms": 0.455, "formation_energy_eV_per_atom": -0.661, "structure_is_from": "Alexandria"}, {"formula": "PdSn2", "space_group": "Fm-3m", "share_of_atoms": 0.273, "formation_energy_eV_per_atom": -0.338, "structure_is_by_analogy": true}, {"formula": "PdSn", "space_group": "Pnma", "share_of_atoms": 0.273, "formation_energy_eV_per_atom": -0.503, "structure_is_from": "the Materials Project"}], "energy_above_that_mixture_meV_per_atom": 85}, "notes_on_the_results": {"notes": ["DFT reaches this structure both by itself and after a learned potential has taken the relaxation's first steps. No distortion of lower symmetry was looked for, except any that an order of spins or orbitals brings, so the crystal may be unstable against one.", "In a separate calculation of its elastic constants at 0 K, a strain lowered the structure's energy, so it came out mechanically unstable. These values are for it undistorted.", "The PdSn₂ in the mixture lies 7 meV per atom below a measured form, which is in space group I4_1/acd (COD 1536200).", "No lower state came from starting with parallel or opposed spins."]}, "run_times": {"relaxation_and_ground_state": ["The learned potential PET-MAD, first guess at the structure, which DFT may not use (11 atoms): 13 s on 4 vCPUs (AMD EPYC).", "r²SCAN single point, 9 runs (11 atoms): from 11 s (5×5×5 k-mesh, light settings) to 28 s (5×5×5 k-mesh, spin-polarised, light settings) on 4 vCPUs (Intel Xeon), summing to 3.1 min.", "r²SCAN single point, 4 runs (spin-polarised, light settings): from 10 s (11 atoms, 5×5×5 k-mesh) to 19 s (22 atoms, 64 k-points) on 16 vCPUs, summing to 57 s.", "r²SCAN relaxation (11 atoms, 144 k-points, 4 steps): 11 s on 16 vCPUs (AMD EPYC).", "r²SCAN relaxation (11 atoms, 75 k-points, 7 steps): 29 s on 4 vCPUs (Intel Xeon).", "r²SCAN single point with band energies (11 atoms, 192 k-points, bands at 106 k-points): 40 s on 16 vCPUs (Intel Xeon).", "r²SCAN single point with density of states (11 atoms, 75 k-points, 600-point k-mesh for the density of states): 54 s on 4 vCPUs (Intel Xeon).", "r²SCAN+SOC single point with density of states (11 atoms, 75 k-points, 600-point k-mesh for the density of states): 31 s on 16 vCPUs (AMD EPYC).", "Together these used 56 vCPU-minutes."]}}